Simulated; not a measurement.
{"material": "Fm-3m ScSb(100) on P4₂/mnm MoO₂(100)", "family": "joints between two conductors", "design": {"substrate": "MoO2 P4_2/mnm", "film": "ScSb", "fit": 1}, "method": "One abrupt interface between two stoichiometric slabs in vacuum, at 0 K, with the film strained to the substrate. Indices are on the axes of each space group's standard setting. Each crystal was relaxed beforehand in r²SCAN+rVV10 in VASP. The learned potential PET-MAD ranked its faces and endings, and with D3 chose the arrangement, and but for magnetic metals and some other magnets set the film's thinning and inner displacements and each slab's far face, which DFT holds as they are. r²SCAN+rVV10 in our DFT code (PAW, 480 eV, dipole correction) relaxed up to 6 Å on each side of the interface, and the same atoms of each slab alone, for up to three pairs of endings. The values are those of the pair with the highest work of separation less the cost of its two cuts, which is the potential's less what the bare slabs gain in DFT.", "check_against_measurements": {"summary": "The works were compared with published values for 30 pairs. The 6 pairs of solid elements, whose values rest on estimated surface energies, were 0.27 J/m² off (root mean square), but the 24 of a metal on a carbide, nitride or boride, mostly measured as liquid drops and then raised by 28% (the median by which the solid metals' calculated surface energies exceed their liquids' measured surface tensions), were 1.3 J/m² too high on average, and their differences hardly beat predicting none (1.15 against 1.26 J/m²). The work functions of 41 faces, nearly all of elements, were 0.31 eV off, and 0.11 eV too low on average. Works between other compounds, and the distance, are unchecked. About a fifth of the library was added after this comparison: most of its magnets, ordered alloys and semimetals, every crystal of over 24 atoms, and those with Pr, Nd or a noble gas.", "properties": {"work of separation": {"bar": "missed, with an error in a change of 1.18 J/m², against a bar of 0.45 and 1.44 for predicting no change", "least_change_taken_as_resolved": "1.45 J/m²"}, "contact potential": {"bar": "missed, with an error in a change of 0.41 eV, against a bar of 0.30 and 0.82 for predicting no change", "least_change_taken_as_resolved": "0.45 eV"}}}, "warnings": ["MoO₂ is taken to have no magnetic order, and so has no spin here, whether or not r²SCAN would give it a moment.", "Nothing tests how far the two crystals would react in time, or whether this interface could be grown. Other faces, endings or oxygen contents can give very different values."], "caution": "Some of these results are doubtful; see the notes after them.", "substrate": {"formula": "MoO2", "space_group": "P4_2/mnm", "lattice_lengths_A": [4.912, 4.912, 2.706], "face": "(100)", "cells_in_the_ending": 1, "outer_planes_before_relaxing": "O, Mo at 1.1 Å, O at 2.1 Å, O at 2.5 Å", "on_the_relaxed_bare_face": "each element's outermost atom lies at a depth of 0.0 Å for O and 1.3 Å for Mo", "bare_work_function_eV": 6.18}, "film": {"formula": "ScSb", "space_group": "Fm-3m", "lattice_lengths_A": [5.872, 5.872, 5.872], "face": "(100)", "cells_in_the_ending": 1, "outer_planes_before_relaxing": "ScSb, ScSb at 2.9 Å", "on_the_relaxed_bare_face": "each element's outermost atom lies at a depth of 0.0 Å for Sb and 0.3 Å for Sc", "note": "The lattice lengths are the unstrained crystal's, and the bare levels the strained film's.", "bare_work_function_eV": 4.3}, "fit": "7 cells of ScSb(100) on 9 of MoO₂(100), with [013] along [01-3], in 119.6 Å² and 191 atoms; the film is strained by +2.2% and −3.0% in the plane and +0.4% along its normal", "values": {"work_of_separation_J_per_m2": 1.15, "shortest_distance_across_A": 1.93, "contact_potential_eV": -1.87}, "standard_errors": {}, "definitions": {"work_of_separation_J_per_m2": "The energy to part the interface into two relaxed slabs, with the film still strained.", "shortest_distance_across_A": "The shortest distance between an atom of the substrate and one of the film.", "contact_potential_eV": "The film's work function less the substrate's, on the bare faces that join."}, "search": ["the learned potential PET-MAD, with D3's dispersion, relaxed 32 placings, and has a work of separation of 0.87 J/m² for this one", "MoO₂ ends, before relaxing and in one cell of its face, in O, Mo at 1.1 Å, O at 2.1 Å, O at 2.5 Å", "ScSb ends, before relaxing and in one cell of its face, in ScSb, ScSb at 2.9 Å"], "other_endings": [], "bonding": "shortest distance across 1.93 Å (Sc–O, the film's atom first); contacts within 1.17 times their covalent radii and 0.7 Å of both atoms' shortest: Sc–O 7.5 per nm² at 1.93–2.10 Å, Sb–Mo 2.5 per nm² at 2.94–3.39 Å", "structure": {"cell_A": [[8.117, 4.912, 0.0], [-8.117, 9.824, 0.0], [0.0, 0.0, 38.4]], "symbols": "O Mo O O Mo O O Mo O O Mo O O Mo O O Mo O O Mo O O Mo O O Mo O O Mo O O Mo O O Mo O O Mo O O Mo O O Mo O O Mo O O Mo O O Mo O O Mo O O Mo O O Mo O O Mo O O Mo O O Mo O O Mo O O Mo O O Mo O O Mo O O Mo O O Mo O O Mo O O Mo O O Mo O O Mo O O Mo O O Mo O O Mo O O Mo O O Mo O O Mo O O Mo O O Mo O O Mo O O Mo O O Mo O Sc Sb Sc Sb Sc Sb Sc Sb Sc Sb Sc Sb Sc Sb Sc Sb Sc Sb Sc Sb Sc Sb Sc Sb Sc Sb Sc Sb Sc Sb Sc Sb Sc Sb Sc Sb Sc Sb Sc Sb Sc Sb Sc Sb Sc Sb Sc Sb Sc Sb Sc Sb Sc Sb Sc Sb", "substrate_atoms": 135, "positions_from_the_learned_potential_A": [[-4.06, 10.0, 7.58], [-5.42, 9.84, 8.92], [4.06, 3.78, 9.8], [-5.41, 11.22, 10.17], [-4.06, 12.27, 11.34], [2.7, 3.53, 12.34], [-4.06, 10.89, 12.66], [-5.41, 9.82, 13.76], [4.05, 3.85, 14.79], [-5.4, 11.18, 15.14], [4.05, 2.52, 16.18], [2.69, 3.59, 17.28], [-4.05, 10.96, 17.68], [-5.27, 9.87, 18.77], [3.95, 4.07, 19.82], [-1.36, 5.08, 7.58], [-2.71, 4.93, 8.92], [-1.35, 8.69, 9.8], [-2.71, 6.31, 10.17], [-1.35, 7.35, 11.34], [-2.71, 8.44, 12.34], [-1.35, 5.98, 12.66], [-2.71, 4.91, 13.76], [-1.32, 8.76, 14.83], [-2.71, 6.34, 15.2], [-1.24, 7.35, 16.19], [-2.69, 8.4, 17.2], [-1.34, 6.0, 17.67], [-2.8, 4.92, 18.67], [-1.47, 10.28, 19.9], [-1.36, 10.0, 7.58], [-2.71, 9.84, 8.92], [-1.35, 13.6, 9.8], [-2.71, 11.22, 10.17], [-1.35, 12.27, 11.34], [5.41, 3.53, 12.34], [-1.35, 10.89, 12.66], [-2.71, 9.82, 13.76], [-1.35, 13.65, 14.78], [-2.77, 11.21, 15.09], [-1.5, 12.28, 16.12], [5.41, 3.59, 17.26], [-1.35, 10.9, 17.47], [-2.79, 9.76, 18.51], [-1.22, 13.15, 19.45], [-6.77, 10.0, 7.58], [-0.0, 0.02, 8.92], [1.35, 3.78, 9.8], [0.0, 1.4, 10.17], [1.35, 2.44, 11.34], [-0.0, 3.53, 12.34], [1.35, 1.07, 12.66], [0.0, 0.0, 13.76], [1.37, 3.82, 14.83], [-0.01, 1.4, 15.21], [1.45, 2.41, 16.2], [0.02, 3.49, 17.22], [1.38, 1.07, 17.71], [-0.12, 14.57, 18.46], [1.32, 3.7, 19.66], [1.35, 5.08, 7.58], [-0.0, 4.93, 8.92], [1.35, 8.69, 9.8], [0.0, 6.31, 10.17], [1.35, 7.35, 11.34], [-0.0, 8.44, 12.34], [1.35, 5.98, 12.66], [-0.0, 4.91, 13.76], [1.33, 8.77, 14.8], [0.01, 6.27, 15.11], [1.23, 7.41, 16.15], [-0.02, 8.46, 17.38], [1.31, 6.1, 17.63], [0.14, 4.84, 18.49], [1.38, 9.4, 19.87], [1.35, 10.0, 7.58], [-0.0, 9.84, 8.92], [-6.77, 8.69, 9.8], [0.0, 11.22, 10.17], [1.35, 12.27, 11.34], [-0.0, 13.36, 12.34], [1.35, 10.89, 12.66], [-0.0, 9.82, 13.76], [-6.74, 8.75, 14.81], [0.03, 11.27, 15.17], [1.48, 12.29, 16.18], [-0.01, 13.31, 17.11], [1.39, 10.89, 17.72], [-0.06, 9.9, 18.53], [-7.01, 9.64, 19.9], [4.05, 5.08, 7.58], [2.7, 4.93, 8.92], [4.06, 8.69, 9.8], [2.71, 6.31, 10.17], [4.06, 7.35, 11.34], [2.7, 8.44, 12.34], [4.06, 5.98, 12.66], [2.71, 4.91, 13.76], [4.1, 8.72, 14.82], [2.72, 6.34, 15.24], [4.21, 7.33, 16.24], [2.74, 8.39, 17.2], [4.13, 5.99, 17.86], [2.58, 4.92, 18.62], [4.12, 8.41, 19.59], [-4.06, 5.08, 7.58], [2.7, 9.84, 8.92], [-4.06, 8.69, 9.8], [2.71, 11.22, 10.17], [-4.06, 7.35, 11.34], [-5.41, 8.44, 12.34], [-4.06, 5.98, 12.66], [2.71, 9.82, 13.76], [-4.08, 8.75, 14.81], [2.72, 11.16, 15.14], [-4.19, 7.4, 16.19], [-5.42, 8.5, 17.38], [-4.09, 6.03, 17.72], [2.85, 9.65, 18.59], [-3.89, 8.53, 19.65], [6.76, 5.08, 7.58], [5.41, 4.93, 8.92], [-1.35, 3.78, 9.8], [5.41, 6.31, 10.17], [-1.35, 2.44, 11.34], [-2.71, 3.53, 12.34], [6.76, 5.98, 12.66], [5.41, 4.91, 13.76], [-1.37, 3.83, 14.81], [5.43, 6.22, 15.17], [-1.45, 2.48, 16.19], [-2.68, 3.61, 17.31], [6.77, 6.05, 17.76], [5.57, 4.81, 18.77], [-1.17, 4.89, 19.92], [1.0, 12.27, 30.5], [-4.22, 8.06, 30.82], [-4.22, 8.06, 27.77], [1.0, 12.27, 27.68], [0.99, 12.27, 24.81], [-4.22, 8.07, 24.8], [-4.11, 8.23, 21.58], [1.15, 12.17, 21.96], [5.64, 4.56, 30.5], [0.42, 0.34, 30.82], [0.42, 0.34, 27.77], [5.64, 4.55, 27.68], [5.62, 4.57, 24.73], [0.46, 0.35, 24.84], [-7.17, 10.08, 21.88], [6.05, 5.35, 21.58], [2.16, 6.66, 30.5], [5.06, 7.36, 30.82], [5.06, 7.36, 27.77], [2.16, 6.66, 27.68], [2.18, 6.6, 24.67], [5.02, 7.35, 24.75], [4.55, 7.74, 21.39], [1.94, 6.49, 21.62], [-1.32, 8.77, 30.5], [1.58, 9.47, 30.82], [1.58, 9.46, 27.77], [-1.32, 8.76, 27.68], [-1.35, 8.82, 24.83], [1.56, 9.42, 24.87], [1.4, 9.33, 21.92], [-1.3, 8.44, 22.05], [-4.8, 10.87, 30.5], [-1.9, 11.57, 30.82], [-1.9, 11.57, 27.77], [-4.8, 10.87, 27.68], [-4.73, 10.86, 24.71], [-1.9, 11.63, 24.64], [-1.55, 12.04, 20.99], [-4.42, 11.06, 21.65], [-0.16, 3.15, 30.5], [2.74, 3.85, 30.82], [2.74, 3.85, 27.77], [-0.16, 3.15, 27.68], [-0.15, 3.15, 24.86], [2.76, 3.83, 24.63], [2.49, 3.72, 21.24], [-0.47, 2.74, 22.06], [-3.64, 5.26, 30.5], [-0.74, 5.96, 30.82], [-0.74, 5.95, 27.77], [-3.64, 5.25, 27.68], [-3.67, 5.23, 24.8], [-0.77, 5.96, 24.78], [-0.95, 5.63, 21.82], [-3.89, 5.5, 21.94]], "relaxed_positions_A": [[-4.06, 10.0, 7.58], [-5.42, 9.84, 8.92], [4.06, 3.78, 9.8], [-5.41, 11.22, 10.17], [-4.06, 12.27, 11.34], [2.7, 3.53, 12.34], [-4.06, 10.89, 12.66], [-5.41, 9.82, 13.76], [4.06, 3.85, 14.79], [-5.43, 11.21, 15.15], [4.11, 2.53, 16.18], [2.68, 3.55, 17.23], [-4.05, 10.95, 17.61], [-5.25, 9.87, 18.73], [3.98, 4.02, 19.78], [-1.36, 5.08, 7.58], [-2.71, 4.93, 8.92], [-1.35, 8.69, 9.8], [-2.71, 6.31, 10.17], [-1.35, 7.35, 11.34], [-2.71, 8.44, 12.34], [-1.35, 5.98, 12.66], [-2.71, 4.91, 13.76], [-1.33, 8.77, 14.83], [-2.7, 6.36, 15.21], [-1.22, 7.36, 16.22], [-2.72, 8.4, 17.21], [-1.32, 6.03, 17.71], [-2.81, 4.92, 18.61], [-1.4, 10.2, 19.92], [-1.36, 10.0, 7.58], [-2.71, 9.84, 8.92], [-1.35, 13.6, 9.8], [-2.71, 11.22, 10.17], [-1.35, 12.27, 11.34], [5.41, 3.53, 12.34], [-1.35, 10.89, 12.66], [-2.71, 9.82, 13.76], [-1.37, 13.65, 14.78], [-2.75, 11.2, 15.08], [-1.52, 12.28, 16.15], [5.39, 3.62, 17.25], [-1.42, 10.9, 17.54], [-2.82, 9.8, 18.51], [-1.31, 13.13, 19.48], [-6.77, 10.0, 7.58], [-0.0, 0.02, 8.92], [1.35, 3.78, 9.8], [0.0, 1.4, 10.17], [1.35, 2.44, 11.34], [-0.0, 3.53, 12.34], [1.35, 1.07, 12.66], [0.0, 0.0, 13.76], [1.36, 3.82, 14.82], [-0.0, 1.37, 15.17], [1.35, 2.42, 16.22], [0.03, 3.56, 17.26], [1.37, 1.07, 17.74], [-0.12, 14.56, 18.48], [1.37, 3.73, 19.7], [1.35, 5.08, 7.58], [-0.0, 4.93, 8.92], [1.35, 8.69, 9.8], [0.0, 6.31, 10.17], [1.35, 7.35, 11.34], [-0.0, 8.44, 12.34], [1.35, 5.98, 12.66], [0.0, 4.91, 13.76], [1.33, 8.78, 14.81], [0.0, 6.28, 15.11], [1.24, 7.42, 16.17], [-0.01, 8.49, 17.38], [1.36, 6.06, 17.57], [0.18, 4.89, 18.56], [1.38, 9.27, 19.86], [1.35, 10.0, 7.58], [-0.0, 9.84, 8.92], [-6.77, 8.69, 9.8], [0.0, 11.22, 10.17], [1.35, 12.27, 11.34], [-0.0, 13.36, 12.34], [1.35, 10.89, 12.66], [0.0, 9.82, 13.76], [-6.74, 8.75, 14.81], [0.0, 11.27, 15.19], [1.49, 12.3, 16.2], [-0.03, 13.28, 17.14], [1.39, 10.92, 17.74], [-0.03, 9.88, 18.58], [-7.0, 9.53, 19.91], [4.05, 5.08, 7.58], [2.7, 4.93, 8.92], [4.06, 8.69, 9.8], [2.71, 6.31, 10.17], [4.06, 7.35, 11.34], [2.7, 8.44, 12.34], [4.06, 5.98, 12.66], [2.71, 4.91, 13.76], [4.09, 8.73, 14.83], [2.72, 6.34, 15.21], [4.21, 7.32, 16.25], [2.76, 8.4, 17.21], [4.14, 5.99, 17.8], [2.58, 4.89, 18.59], [4.17, 8.42, 19.58], [-4.06, 5.08, 7.58], [2.7, 9.84, 8.92], [-4.06, 8.69, 9.8], [2.71, 11.22, 10.17], [-4.06, 7.35, 11.34], [-5.41, 8.44, 12.34], [-4.06, 5.98, 12.66], [2.71, 9.82, 13.76], [-4.09, 8.76, 14.81], [2.71, 11.17, 15.12], [-4.19, 7.42, 16.19], [-5.43, 8.52, 17.36], [-4.08, 6.03, 17.65], [2.89, 9.68, 18.59], [-3.94, 8.54, 19.68], [6.76, 5.08, 7.58], [5.41, 4.93, 8.92], [-1.35, 3.78, 9.8], [5.41, 6.31, 10.17], [-1.35, 2.44, 11.34], [-2.71, 3.53, 12.34], [6.76, 5.98, 12.66], [5.41, 4.91, 13.76], [-1.36, 3.83, 14.81], [5.44, 6.24, 15.15], [-1.39, 2.49, 16.2], [-2.66, 3.62, 17.27], [6.79, 6.08, 17.76], [5.61, 4.84, 18.77], [-1.26, 4.82, 19.93], [0.93, 12.27, 30.51], [-4.28, 8.06, 30.82], [-4.28, 8.06, 27.78], [0.94, 12.27, 27.68], [0.94, 12.22, 24.78], [-4.28, 8.05, 24.82], [-4.13, 8.1, 21.58], [1.12, 12.11, 21.92], [5.57, 4.55, 30.51], [0.36, 0.34, 30.82], [0.36, 0.34, 27.78], [5.57, 4.55, 27.68], [5.58, 4.56, 24.72], [0.42, 0.3, 24.83], [-7.13, 10.02, 21.86], [6.06, 5.27, 21.64], [2.09, 6.66, 30.51], [4.99, 7.36, 30.82], [5.0, 7.35, 27.78], [2.09, 6.65, 27.68], [2.11, 6.58, 24.66], [4.95, 7.33, 24.77], [4.46, 7.59, 21.32], [1.82, 6.41, 21.52], [-1.39, 8.76, 30.51], [1.51, 9.46, 30.82], [1.52, 9.46, 27.78], [-1.38, 8.76, 27.68], [-1.41, 8.79, 24.85], [1.51, 9.38, 24.87], [1.37, 9.3, 21.89], [-1.33, 8.38, 22.07], [-4.86, 10.87, 30.51], [-1.96, 11.57, 30.82], [-1.96, 11.56, 27.78], [-4.86, 10.86, 27.68], [-4.78, 10.86, 24.72], [-1.94, 11.6, 24.7], [-1.58, 11.99, 21.01], [-4.38, 10.96, 21.63], [-0.23, 3.15, 30.51], [2.67, 3.85, 30.82], [2.68, 3.85, 27.78], [-0.22, 3.15, 27.68], [-0.21, 3.1, 24.85], [2.71, 3.81, 24.65], [2.61, 3.67, 21.23], [-0.46, 2.66, 22.04], [-3.71, 5.25, 30.51], [-0.8, 5.95, 30.82], [-0.8, 5.95, 27.78], [-3.7, 5.25, 27.68], [-3.73, 5.22, 24.81], [-0.82, 5.92, 24.77], [-1.02, 5.5, 21.8], [-3.92, 5.35, 21.96]], "largest_force_eV_per_A": 0.202}, "notes_on_the_results": {"warnings": ["The joined cell has rearranged, moving an atom of O in MoO₂ by 1.5 Å, and another search could end elsewhere."]}, "run_times": ["structure search with the learned potential PET-MAD and D3 (191 atoms): 384 s on 16 vCPUs (AMD EPYC).", "r²SCAN+rVV10 relaxation of a slab in our DFT code, 3 runs (56 to 191 atoms): 41 to 866 s each on 16 vCPUs (AMD EPYC).", "r²SCAN+rVV10 single point of a slab in our DFT code (191 atoms): 398 s on 60 vCPUs (Intel Xeon).", "r²SCAN+rVV10 single point of a slab in our DFT code, 2 runs (56 to 135 atoms): 216 to 238 s each on 16 vCPUs (Intel Xeon)."]}